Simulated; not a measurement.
{"series": "F_Se in monolayer WSe₂", "what_changes": "the biaxial strain", "about": "These values are gathered from the members' own records, and the series may have further members that aren't given here. A pair of members is compared in the methods that have both. The methods disagree on it if two put it in opposite orders, each by more than any stated margin, and it's otherwise too close to tell if one is within that margin. Signs are counted likewise. A percentage is null where the mean size is within the margin. Agreement between methods doesn't show that they're right.", "quantities": [{"quantity": "the neutral defect's formation energy, with every element from its own phase, in eV", "methods_and_checks": ["Plane-wave DFT, of single defects or pairs in free-standing monolayers, in cells of 72 to 252 sites at Γ, with no spin–orbit coupling. Each charge's lowest shape and spin was searched for, and charged cells are corrected to a lone defect. HSE06, r²SCAN+rVV10 and rev-vdW-DF2 are relaxed on their own lattices. The screened hybrid, whose exact exchange follows the sheet's screening, is a single point on HSE06's structure. X_Y is X on a site of Y, v a vacancy, ad an adatom and i an interstitial. The levels missed their lab check, by about 15% of the gap against 12 that were measured on substrates, and ordered those no better than chance. HSE06's type of doping was right in 24 of 26 cases. No formation energy was checked against a measurement."], "members": [{"member": "-2%", "HSE06": -0.31, "r²SCAN+rVV10": -0.73, "rev-vdW-DF2": -0.6}, {"member": "0%", "HSE06": -0.15, "r²SCAN+rVV10": -0.54, "rev-vdW-DF2": -0.41}, {"member": "+2%", "HSE06": -0.04, "r²SCAN+rVV10": -0.41, "rev-vdW-DF2": -0.28}, {"member": "+4%", "HSE06": 0.01, "r²SCAN+rVV10": -0.34, "rev-vdW-DF2": -0.2}], "agreement": {"margin": 0.1, "all methods": {"on_each_member's_sign": {"agree": 2, "disagree": 0, "too_close_to_tell": 2}, "on_each_pair's_order": {"agree": 5, "disagree": 0, "too_close_to_tell": 1}}, "r²SCAN+rVV10 against HSE06": {"on_each_member's_sign": {"agree": 2, "disagree": 0, "too_close_to_tell": 2}, "on_each_pair's_order": {"agree": 5, "disagree": 0, "too_close_to_tell": 1}, "mean_difference": -0.383, "mean_absolute_difference_as_percent_of_the_mean_size": 300.0, "mean_absolute_difference_in_changes_between_members_as_percent_of_their_mean_size": 21.5}, "rev-vdW-DF2 against HSE06": {"on_each_member's_sign": {"agree": 2, "disagree": 0, "too_close_to_tell": 2}, "on_each_pair's_order": {"agree": 5, "disagree": 0, "too_close_to_tell": 1}, "mean_difference": -0.25, "mean_absolute_difference_as_percent_of_the_mean_size": 196.1, "mean_absolute_difference_in_changes_between_members_as_percent_of_their_mean_size": 24.3}}}, {"quantity": "the (+1/0) level, in eV above the middle of each method's own gap", "methods_and_checks": ["Plane-wave DFT, of single defects or pairs in free-standing monolayers, in cells of 72 to 252 sites at Γ, with no spin–orbit coupling. Each charge's lowest shape and spin was searched for, and charged cells are corrected to a lone defect. HSE06, r²SCAN+rVV10 and rev-vdW-DF2 are relaxed on their own lattices. The screened hybrid, whose exact exchange follows the sheet's screening, is a single point on HSE06's structure. X_Y is X on a site of Y, v a vacancy, ad an adatom and i an interstitial. The levels missed their lab check, by about 15% of the gap against 12 that were measured on substrates, and ordered those no better than chance. HSE06's type of doping was right in 24 of 26 cases. No formation energy was checked against a measurement."], "members": [{"member": "-2%", "note": "HSE06's gap is 2.15 eV.", "HSE06": -0.05, "screened hybrid": -0.01, "r²SCAN+rVV10": 0.0, "rev-vdW-DF2": 0.02}, {"member": "0%", "note": "HSE06's gap is 2.08 eV.", "HSE06": -0.14, "screened hybrid": -0.08, "r²SCAN+rVV10": -0.07, "rev-vdW-DF2": -0.07}, {"member": "+2%", "note": "HSE06's gap is 1.79 eV.", "HSE06": -0.12, "screened hybrid": -0.06, "r²SCAN+rVV10": -0.06, "rev-vdW-DF2": -0.03}, {"member": "+4%", "note": "HSE06's gap is 1.49 eV.", "HSE06": -0.17, "screened hybrid": -0.12, "r²SCAN+rVV10": -0.14, "rev-vdW-DF2": -0.06}], "agreement": {"margin": 0.1, "all methods": {"on_each_member's_sign": {"agree": 0, "disagree": 0, "too_close_to_tell": 4}, "on_each_pair's_order": {"agree": 0, "disagree": 0, "too_close_to_tell": 6}}, "screened hybrid against HSE06": {"on_each_member's_sign": {"agree": 1, "disagree": 0, "too_close_to_tell": 3}, "on_each_pair's_order": {"agree": 1, "disagree": 0, "too_close_to_tell": 5}, "mean_difference": 0.0525, "mean_absolute_difference_as_percent_of_the_mean_size": 43.8, "mean_absolute_difference_in_changes_between_members_as_percent_of_their_mean_size": null}, "r²SCAN+rVV10 against HSE06": {"on_each_member's_sign": {"agree": 1, "disagree": 0, "too_close_to_tell": 3}, "on_each_pair's_order": {"agree": 1, "disagree": 0, "too_close_to_tell": 5}, "mean_difference": 0.0525, "mean_absolute_difference_as_percent_of_the_mean_size": 43.8, "mean_absolute_difference_in_changes_between_members_as_percent_of_their_mean_size": null}, "rev-vdW-DF2 against HSE06": {"on_each_member's_sign": {"agree": 0, "disagree": 0, "too_close_to_tell": 4}, "on_each_pair's_order": {"agree": 0, "disagree": 0, "too_close_to_tell": 6}, "mean_difference": 0.085, "mean_absolute_difference_as_percent_of_the_mean_size": 70.8, "mean_absolute_difference_in_changes_between_members_as_percent_of_their_mean_size": null}}}, {"quantity": "the (0/-1) level, in eV above the middle of each method's own gap", "methods_and_checks": ["Plane-wave DFT, of single defects or pairs in free-standing monolayers, in cells of 72 to 252 sites at Γ, with no spin–orbit coupling. Each charge's lowest shape and spin was searched for, and charged cells are corrected to a lone defect. HSE06, r²SCAN+rVV10 and rev-vdW-DF2 are relaxed on their own lattices. The screened hybrid, whose exact exchange follows the sheet's screening, is a single point on HSE06's structure. X_Y is X on a site of Y, v a vacancy, ad an adatom and i an interstitial. The levels missed their lab check, by about 15% of the gap against 12 that were measured on substrates, and ordered those no better than chance. HSE06's type of doping was right in 24 of 26 cases. No formation energy was checked against a measurement."], "members": [{"member": "-2%", "note": "HSE06's gap is 2.15 eV.", "HSE06": 0.8, "screened hybrid": 0.77, "r²SCAN+rVV10": 0.71, "rev-vdW-DF2": 0.55}, {"member": "0%", "note": "HSE06's gap is 2.08 eV.", "HSE06": 0.94, "screened hybrid": 0.93, "r²SCAN+rVV10": 0.87, "rev-vdW-DF2": 0.62}, {"member": "+2%", "note": "HSE06's gap is 1.79 eV. At the charge -1 the carrier is lower when spread over the cell in HSE06 and r²SCAN+rVV10, where a higher state that holds it is counted.", "HSE06": 1.13, "screened hybrid": 1.14, "r²SCAN+rVV10": 1.09, "rev-vdW-DF2": 0.85}, {"member": "+4%", "note": "No such level was found in or near the gap."}], "agreement": {"margin": 0.1, "all methods": {"on_each_member's_sign": {"agree": 3, "disagree": 0}, "on_each_pair's_order": {"agree": 2, "disagree": 0, "too_close_to_tell": 1}}, "screened hybrid against HSE06": {"on_each_member's_sign": {"agree": 3, "disagree": 0}, "on_each_pair's_order": {"agree": 3, "disagree": 0}, "mean_difference": -0.01, "mean_absolute_difference_as_percent_of_the_mean_size": 1.7, "mean_absolute_difference_in_changes_between_members_as_percent_of_their_mean_size": 12.1}, "r²SCAN+rVV10 against HSE06": {"on_each_member's_sign": {"agree": 3, "disagree": 0}, "on_each_pair's_order": {"agree": 3, "disagree": 0}, "mean_difference": -0.0667, "mean_absolute_difference_as_percent_of_the_mean_size": 7.0, "mean_absolute_difference_in_changes_between_members_as_percent_of_their_mean_size": 15.2}, "rev-vdW-DF2 against HSE06": {"on_each_member's_sign": {"agree": 3, "disagree": 0}, "on_each_pair's_order": {"agree": 2, "disagree": 0, "too_close_to_tell": 1}, "mean_difference": -0.283, "mean_absolute_difference_as_percent_of_the_mean_size": 29.6, "mean_absolute_difference_in_changes_between_members_as_percent_of_their_mean_size": 21.2}}}]}